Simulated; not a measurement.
{"series": "The ions of TaCl2X, in the gas", "what_changes": "the ligand X", "about": "These values are gathered from the members' own records, and the series may have further members that aren't given here. A pair of members is compared in the methods that have both. The methods disagree on it if two put it in opposite orders, each by more than any stated margin, and it's otherwise too close to tell if one is within that margin. Signs are counted likewise. A percentage is null where the mean size is within the margin. Agreement between methods doesn't show that they're right.", "quantities": [{"quantity": "the vertical ionisation energy, in eV", "methods_and_checks": ["Single points in PySCF, in a triple-zeta basis with diffuse functions (quadruple zeta for CCSD(T)), on ωB97X-D3(BJ) structures, with a shared spin–orbit shift and, unless the value is vertical, zero-point energy. A member may never have been made. The check that follows covers only the members that are marked as within it. On 24 measured vertical ionisation energies of transition metals' compounds (d⁰ and d¹⁰ halides and oxides, metallocenes and two carbonyls), ωB97M-V is off by a mean of 0.22 eV (2.3%), which passes the limit of 5% that was set beforehand, as do its trends."], "members": [{"member": "TaHCl2 (X = H)", "ωB97M-V": 8.1, "PBE0-D3(BJ)": 8.1, "r²SCAN-D4": 8.04, "B2GP-PLYP-D3(BJ)": 7.99, "CCSD(T)": 8.05}, {"member": "TaMeCl2 (X = Me)", "note": "The methods disagree on the spin of TaMeCl2: the singlet is lower in ωB97M-V, by up to 0.02 eV. The relaxed TaMeCl2 is taken as the triplet in every method.", "ωB97M-V": 7.5, "PBE0-D3(BJ)": 7.48, "r²SCAN-D4": 7.4, "B2GP-PLYP-D3(BJ)": 7.39, "CCSD(T)": 7.47}, {"member": "TaEtCl2 (X = Et)", "note": "The singlet of TaEtCl2 lies too close to its triplet to be sure of its spin.", "ωB97M-V": 7.38, "PBE0-D3(BJ)": 7.35, "r²SCAN-D4": 7.27, "B2GP-PLYP-D3(BJ)": 7.27, "CCSD(T)": 7.35}, {"member": "TaFCl2 (X = F)", "note": "The triplet of TaFCl2 lies too close to its singlet to be sure of its spin. In ωB97M-V, TaFCl2 is a mixture of spins (⟨S²⟩ is 0.29, against 0.00 for a pure singlet), and no energy is corrected for that.", "ωB97M-V": 7.99, "PBE0-D3(BJ)": 7.83, "r²SCAN-D4": 7.77, "B2GP-PLYP-D3(BJ)": 7.8, "CCSD(T)": 7.87}, {"member": "TaCl3 (X = Cl)", "note": "The methods disagree on the spin of TaCl3: the triplet is lower in PBE0-D3(BJ), by up to 0.03 eV. The relaxed TaCl3 is taken as the singlet in every method. In ωB97M-V, TaCl3 is a mixture of spins (⟨S²⟩ is 0.43, against 0.00 for a pure singlet), and no energy is corrected for that.", "ωB97M-V": 7.82, "PBE0-D3(BJ)": 7.65, "r²SCAN-D4": 7.6, "B2GP-PLYP-D3(BJ)": 7.61, "CCSD(T)": 7.68}, {"member": "TaCl2Br (X = Br)", "note": "The methods disagree on the spin of TaCl2Br: the singlet is lower in ωB97M-V, by up to 0.04 eV. The relaxed TaCl2Br is taken as the triplet in every method.", "ωB97M-V": 7.75, "PBE0-D3(BJ)": 7.68, "r²SCAN-D4": 7.56, "B2GP-PLYP-D3(BJ)": 7.53, "CCSD(T)": 7.6}, {"member": "TaCl2I (X = I)", "note": "The singlet of TaCl2I lies too close to its triplet to be sure of its spin.", "ωB97M-V": 7.63, "PBE0-D3(BJ)": 7.52, "r²SCAN-D4": 7.4, "B2GP-PLYP-D3(BJ)": 7.35, "CCSD(T)": 7.41}, {"member": "TaCl2(NH2) (X = NH2, amido)", "note": "The methods disagree on the spin of TaCl2(NH2): the triplet is lower in PBE0-D3(BJ), by up to 0.06 eV. The relaxed TaCl2(NH2) is taken as the singlet in every method. In ωB97M-V, TaCl2(NH2) is a mixture of spins (⟨S²⟩ is 0.53, against 0.00 for a pure singlet), and no energy is corrected for that.", "ωB97M-V": 7.53, "PBE0-D3(BJ)": 7.4, "r²SCAN-D4": 7.39, "B2GP-PLYP-D3(BJ)": 7.37, "CCSD(T)": 7.43}, {"member": "TaCl2(NMe2) (X = NMe2, dimethylamido)", "note": "The methods disagree on the spin of TaCl2(NMe2): the triplet is lower in PBE0-D3(BJ), by up to 0.02 eV. The relaxed TaCl2(NMe2) is taken as the singlet in every method. In ωB97M-V, TaCl2(NMe2) is a mixture of spins (⟨S²⟩ is 0.37, against 0.00 for a pure singlet), and no energy is corrected for that.", "ωB97M-V": 6.66, "PBE0-D3(BJ)": 6.48, "r²SCAN-D4": 6.44, "B2GP-PLYP-D3(BJ)": 6.45, "CCSD(T)": 6.54}, {"member": "TaCl2(OH) (X = OH, hydroxo)", "note": "The triplet of TaCl2(OH) lies too close to its singlet to be sure of its spin. In ωB97M-V, TaCl2(OH) is a mixture of spins (⟨S²⟩ is 0.32, against 0.00 for a pure singlet), and no energy is corrected for that.", "ωB97M-V": 7.37, "PBE0-D3(BJ)": 7.21, "r²SCAN-D4": 7.16, "B2GP-PLYP-D3(BJ)": 7.18, "CCSD(T)": 7.26}, {"member": "TaCl2(OMe) (X = OMe, methoxo)", "note": "In ωB97M-V, TaCl2(OMe) is a mixture of spins (⟨S²⟩ is 0.26, against 0.00 for a pure singlet), and no energy is corrected for that.", "ωB97M-V": 7.1, "PBE0-D3(BJ)": 6.92, "r²SCAN-D4": 6.87, "B2GP-PLYP-D3(BJ)": 6.89, "CCSD(T)": 7.0}, {"member": "TaCl2(OEt) (X = OEt, ethoxo)", "note": "In ωB97M-V, TaCl2(OEt) is a mixture of spins (⟨S²⟩ is 0.25, against 0.00 for a pure singlet), and no energy is corrected for that.", "ωB97M-V": 7.02, "PBE0-D3(BJ)": 6.84, "r²SCAN-D4": 6.78, "B2GP-PLYP-D3(BJ)": 6.8, "CCSD(T)": 6.96}], "agreement": {"margin": 0.05, "all methods": {"on_each_member's_sign": {"agree": 12, "disagree": 0}, "on_each_pair's_order": {"agree": 59, "disagree": 1, "too_close_to_tell": 6}}, "PBE0-D3(BJ) against ωB97M-V": {"on_each_member's_sign": {"agree": 12, "disagree": 0}, "on_each_pair's_order": {"agree": 61, "disagree": 0, "too_close_to_tell": 5}, "mean_difference": -0.116, "mean_absolute_difference_as_percent_of_the_mean_size": 1.5, "mean_absolute_difference_in_changes_between_members_as_percent_of_their_mean_size": 15.9}, "r²SCAN-D4 against ωB97M-V": {"on_each_member's_sign": {"agree": 12, "disagree": 0}, "on_each_pair's_order": {"agree": 61, "disagree": 0, "too_close_to_tell": 5}, "mean_difference": -0.181, "mean_absolute_difference_as_percent_of_the_mean_size": 2.4, "mean_absolute_difference_in_changes_between_members_as_percent_of_their_mean_size": 13.9}, "B2GP-PLYP-D3(BJ) against ωB97M-V": {"on_each_member's_sign": {"agree": 12, "disagree": 0}, "on_each_pair's_order": {"agree": 62, "disagree": 0, "too_close_to_tell": 4}, "mean_difference": -0.185, "mean_absolute_difference_as_percent_of_the_mean_size": 2.5, "mean_absolute_difference_in_changes_between_members_as_percent_of_their_mean_size": 12.3}, "CCSD(T) against ωB97M-V": {"on_each_member's_sign": {"agree": 12, "disagree": 0}, "on_each_pair's_order": {"agree": 61, "disagree": 1, "too_close_to_tell": 4}, "mean_difference": -0.103, "mean_absolute_difference_as_percent_of_the_mean_size": 1.4, "mean_absolute_difference_in_changes_between_members_as_percent_of_their_mean_size": 12.9}}}, {"quantity": "the adiabatic ionisation energy, in eV", "methods_and_checks": ["Single points in PySCF, in a triple-zeta basis with diffuse functions (quadruple zeta for CCSD(T)), on ωB97X-D3(BJ) structures, with a shared spin–orbit shift and, unless the value is vertical, zero-point energy. A member may never have been made. Each ion has the lowest form that any start reached. Other isomers weren't searched for, and may lie lower. The check that follows covers only the members that are marked as within it. On 23 measured adiabatic ionisation energies of transition metals' compounds (small oxides, carbonyls, Cp compounds and three monofluorides), ωB97M-V is off by a mean of 0.22 eV (2.9%), which passes the limit of 5% that was set beforehand, as do its trends."], "members": [{"member": "TaHCl2 (X = H)", "ωB97M-V": 7.83, "PBE0-D3(BJ)": 7.81, "r²SCAN-D4": 7.76, "B2GP-PLYP-D3(BJ)": 7.75, "CCSD(T)": 7.85}, {"member": "TaMeCl2 (X = Me)", "note": "The methods disagree on the spin of TaMeCl2: the singlet is lower in ωB97M-V, by up to 0.02 eV. The relaxed TaMeCl2 is taken as the triplet in every method.", "ωB97M-V": 7.15, "PBE0-D3(BJ)": 7.1, "r²SCAN-D4": 7.02, "B2GP-PLYP-D3(BJ)": 7.06, "CCSD(T)": 7.17}, {"member": "TaEtCl2 (X = Et)", "note": "TaEtCl2⁺ has 1 new Ta–C contact at a bonding distance (2.44 Å) and 1 new Ta–H contact at a bonding distance (2.03 Å). So this value isn't comparable with an intact ion's. The singlet of TaEtCl2 lies too close to its triplet to be sure of its spin.", "ωB97M-V": 6.66, "PBE0-D3(BJ)": 6.6, "r²SCAN-D4": 6.54, "B2GP-PLYP-D3(BJ)": 6.57, "CCSD(T)": 6.67}, {"member": "TaFCl2 (X = F)", "note": "The triplet of TaFCl2 lies too close to its singlet to be sure of its spin. In ωB97M-V, TaFCl2 is a mixture of spins (⟨S²⟩ is 0.29, against 0.00 for a pure singlet), and no energy is corrected for that.", "ωB97M-V": 7.87, "PBE0-D3(BJ)": 7.7, "r²SCAN-D4": 7.66, "B2GP-PLYP-D3(BJ)": 7.69, "CCSD(T)": 7.79}, {"member": "TaCl3 (X = Cl)", "note": "The methods disagree on the spin of TaCl3: the triplet is lower in PBE0-D3(BJ), by up to 0.03 eV. The relaxed TaCl3 is taken as the singlet in every method. In ωB97M-V, TaCl3 is a mixture of spins (⟨S²⟩ is 0.43, against 0.00 for a pure singlet), and no energy is corrected for that.", "ωB97M-V": 7.69, "PBE0-D3(BJ)": 7.52, "r²SCAN-D4": 7.49, "B2GP-PLYP-D3(BJ)": 7.5, "CCSD(T)": 7.59}, {"member": "TaCl2Br (X = Br)", "note": "The methods disagree on the spin of TaCl2Br: the singlet is lower in ωB97M-V, by up to 0.04 eV. The relaxed TaCl2Br is taken as the triplet in every method.", "ωB97M-V": 7.46, "PBE0-D3(BJ)": 7.39, "r²SCAN-D4": 7.29, "B2GP-PLYP-D3(BJ)": 7.28, "CCSD(T)": 7.38}, {"member": "TaCl2I (X = I)", "note": "The singlet of TaCl2I lies too close to its triplet to be sure of its spin.", "ωB97M-V": 7.43, "PBE0-D3(BJ)": 7.33, "r²SCAN-D4": 7.23, "B2GP-PLYP-D3(BJ)": 7.19, "CCSD(T)": 7.29}, {"member": "TaCl2(NH2) (X = NH2, amido)", "note": "The methods disagree on the spin of TaCl2(NH2): the triplet is lower in PBE0-D3(BJ), by up to 0.06 eV. The relaxed TaCl2(NH2) is taken as the singlet in every method. In ωB97M-V, TaCl2(NH2) is a mixture of spins (⟨S²⟩ is 0.53, against 0.00 for a pure singlet), and no energy is corrected for that.", "ωB97M-V": 7.01, "PBE0-D3(BJ)": 6.86, "r²SCAN-D4": 6.84, "B2GP-PLYP-D3(BJ)": 6.85, "CCSD(T)": 6.91}, {"member": "TaCl2(NMe2) (X = NMe2, dimethylamido)", "note": "The methods disagree on the spin of TaCl2(NMe2): the triplet is lower in PBE0-D3(BJ), by up to 0.02 eV. The relaxed TaCl2(NMe2) is taken as the singlet in every method. In ωB97M-V, TaCl2(NMe2) is a mixture of spins (⟨S²⟩ is 0.37, against 0.00 for a pure singlet), and no energy is corrected for that.", "ωB97M-V": 6.56, "PBE0-D3(BJ)": 6.39, "r²SCAN-D4": 6.36, "B2GP-PLYP-D3(BJ)": 6.36, "CCSD(T)": 6.48}, {"member": "TaCl2(OH) (X = OH, hydroxo)", "note": "The triplet of TaCl2(OH) lies too close to its singlet to be sure of its spin. In ωB97M-V, TaCl2(OH) is a mixture of spins (⟨S²⟩ is 0.32, against 0.00 for a pure singlet), and no energy is corrected for that.", "ωB97M-V": 7.26, "PBE0-D3(BJ)": 7.09, "r²SCAN-D4": 7.06, "B2GP-PLYP-D3(BJ)": 7.09, "CCSD(T)": 7.18}, {"member": "TaCl2(OMe) (X = OMe, methoxo)", "note": "In ωB97M-V, TaCl2(OMe) is a mixture of spins (⟨S²⟩ is 0.26, against 0.00 for a pure singlet), and no energy is corrected for that.", "ωB97M-V": 6.98, "PBE0-D3(BJ)": 6.81, "r²SCAN-D4": 6.76, "B2GP-PLYP-D3(BJ)": 6.78, "CCSD(T)": 6.91}, {"member": "TaCl2(OEt) (X = OEt, ethoxo)", "note": "In ωB97M-V, TaCl2(OEt) is a mixture of spins (⟨S²⟩ is 0.25, against 0.00 for a pure singlet), and no energy is corrected for that.", "ωB97M-V": 6.89, "PBE0-D3(BJ)": 6.71, "r²SCAN-D4": 6.66, "B2GP-PLYP-D3(BJ)": 6.69, "CCSD(T)": 6.86}], "agreement": {"margin": 0.05, "all methods": {"on_each_member's_sign": {"agree": 12, "disagree": 0}, "on_each_pair's_order": {"agree": 60, "disagree": 0, "too_close_to_tell": 6}}, "PBE0-D3(BJ) against ωB97M-V": {"on_each_member's_sign": {"agree": 12, "disagree": 0}, "on_each_pair's_order": {"agree": 62, "disagree": 0, "too_close_to_tell": 4}, "mean_difference": -0.123, "mean_absolute_difference_as_percent_of_the_mean_size": 1.7, "mean_absolute_difference_in_changes_between_members_as_percent_of_their_mean_size": 12.6}, "r²SCAN-D4 against ωB97M-V": {"on_each_member's_sign": {"agree": 12, "disagree": 0}, "on_each_pair's_order": {"agree": 62, "disagree": 0, "too_close_to_tell": 4}, "mean_difference": -0.177, "mean_absolute_difference_as_percent_of_the_mean_size": 2.4, "mean_absolute_difference_in_changes_between_members_as_percent_of_their_mean_size": 10.1}, "B2GP-PLYP-D3(BJ) against ωB97M-V": {"on_each_member's_sign": {"agree": 12, "disagree": 0}, "on_each_pair's_order": {"agree": 62, "disagree": 0, "too_close_to_tell": 4}, "mean_difference": -0.165, "mean_absolute_difference_as_percent_of_the_mean_size": 2.3, "mean_absolute_difference_in_changes_between_members_as_percent_of_their_mean_size": 11.0}, "CCSD(T) against ωB97M-V": {"on_each_member's_sign": {"agree": 12, "disagree": 0}, "on_each_pair's_order": {"agree": 60, "disagree": 0, "too_close_to_tell": 6}, "mean_difference": -0.0592, "mean_absolute_difference_as_percent_of_the_mean_size": 0.9, "mean_absolute_difference_in_changes_between_members_as_percent_of_their_mean_size": 11.3}}}, {"quantity": "the adiabatic electron affinity, in eV", "methods_and_checks": ["Single points in PySCF, in a triple-zeta basis with diffuse functions (quadruple zeta for CCSD(T)), on ωB97X-D3(BJ) structures, with a shared spin–orbit shift and, unless the value is vertical, zero-point energy. A member may never have been made. Each ion has the lowest form that any start reached. Other isomers weren't searched for, and may lie lower. The check that follows covers only the members that are marked as within it. On 36 measured adiabatic electron affinities of transition metals' compounds (mostly oxides and carbonyls, with only two halides), ωB97M-V is off by a mean of 0.20 eV (9.8%), which passes the limit of 12% that was set beforehand, as do its trends."], "members": [{"member": "TaHCl2 (X = H)", "note": "The doublet of TaHCl2⁻ lies too close to its quartet to be sure of its spin.", "ωB97M-V": 1.09, "PBE0-D3(BJ)": 1.14, "r²SCAN-D4": 1.1, "B2GP-PLYP-D3(BJ)": 1.01, "CCSD(T)": 1.07}, {"member": "TaMeCl2 (X = Me)", "note": "The methods disagree on the spin of TaMeCl2: the singlet is lower in ωB97M-V, by up to 0.02 eV. The relaxed TaMeCl2 is taken as the triplet in every method. The methods disagree on the spin of TaMeCl2⁻: the quartet is lower in PBE0-D3(BJ) and r²SCAN-D4, by up to 0.12 eV. The relaxed TaMeCl2⁻ is taken as the doublet in every method.", "ωB97M-V": 1.14, "PBE0-D3(BJ)": 0.97, "r²SCAN-D4": 0.99, "B2GP-PLYP-D3(BJ)": 1.12, "CCSD(T)": 1.21}, {"member": "TaEtCl2 (X = Et)", "note": "The methods disagree on the spin of TaEtCl2⁻: the quartet is lower in PBE0-D3(BJ) and r²SCAN-D4, by up to 0.13 eV. The relaxed TaEtCl2⁻ is taken as the doublet in every method. The singlet of TaEtCl2 lies too close to its triplet to be sure of its spin.", "ωB97M-V": 1.12, "PBE0-D3(BJ)": 0.93, "r²SCAN-D4": 0.97, "B2GP-PLYP-D3(BJ)": 1.08, "CCSD(T)": 1.19}, {"member": "TaFCl2 (X = F)", "note": "The triplet of TaFCl2 lies too close to its singlet to be sure of its spin. In ωB97M-V, TaFCl2 is a mixture of spins (⟨S²⟩ is 0.29, against 0.00 for a pure singlet), and no energy is corrected for that.", "ωB97M-V": 1.13, "PBE0-D3(BJ)": 1.13, "r²SCAN-D4": 1.06, "B2GP-PLYP-D3(BJ)": 1.2, "CCSD(T)": 1.25}, {"member": "TaCl3 (X = Cl)", "note": "The methods disagree on the spin of TaCl3: the triplet is lower in PBE0-D3(BJ), by up to 0.03 eV. The relaxed TaCl3 is taken as the singlet in every method. In ωB97M-V, TaCl3 is a mixture of spins (⟨S²⟩ is 0.43, against 0.00 for a pure singlet), and no energy is corrected for that. Its own record has more doubts.", "ωB97M-V": 1.27, "PBE0-D3(BJ)": 1.42, "r²SCAN-D4": 1.28, "B2GP-PLYP-D3(BJ)": 1.24, "CCSD(T)": 1.3}, {"member": "TaCl2Br (X = Br)", "note": "The methods disagree on the spin of TaCl2Br: the singlet is lower in ωB97M-V, by up to 0.04 eV. The relaxed TaCl2Br is taken as the triplet in every method.", "ωB97M-V": 1.53, "PBE0-D3(BJ)": 1.54, "r²SCAN-D4": 1.47, "B2GP-PLYP-D3(BJ)": 1.44, "CCSD(T)": 1.53}, {"member": "TaCl2I (X = I)", "note": "The singlet of TaCl2I lies too close to its triplet to be sure of its spin.", "ωB97M-V": 1.63, "PBE0-D3(BJ)": 1.62, "r²SCAN-D4": 1.56, "B2GP-PLYP-D3(BJ)": 1.51, "CCSD(T)": 1.6}, {"member": "TaCl2(NH2) (X = NH2, amido)", "note": "The methods disagree on the spin of TaCl2(NH2): the triplet is lower in PBE0-D3(BJ), by up to 0.06 eV. The relaxed TaCl2(NH2) is taken as the singlet in every method. The methods disagree on the spin of TaCl2(NH2)⁻: the quartet is lower in PBE0-D3(BJ) and r²SCAN-D4, by up to 0.06 eV. The relaxed TaCl2(NH2)⁻ is taken as the doublet in every method. Its own record has more doubts.", "ωB97M-V": 0.83, "PBE0-D3(BJ)": 0.81, "B2GP-PLYP-D3(BJ)": 0.91, "CCSD(T)": 1.02}, {"member": "TaCl2(NMe2) (X = NMe2, dimethylamido)", "note": "The methods disagree on the spin of TaCl2(NMe2): the triplet is lower in PBE0-D3(BJ), by up to 0.02 eV. The relaxed TaCl2(NMe2) is taken as the singlet in every method. The methods disagree on the spin of TaCl2(NMe2)⁻: the quartet is lower in PBE0-D3(BJ) and r²SCAN-D4, by up to 0.09 eV. The relaxed TaCl2(NMe2)⁻ is taken as the doublet in every method. Its own record has more doubts.", "ωB97M-V": 0.83, "PBE0-D3(BJ)": 0.81, "B2GP-PLYP-D3(BJ)": 0.87, "CCSD(T)": 0.95}, {"member": "TaCl2(OH) (X = OH, hydroxo)", "note": "TaCl2(OH)⁻ has 1 new Ta–H contact at a bonding distance (2.27 Å). So this value isn't comparable with an intact ion's. The triplet of TaCl2(OH) lies too close to its singlet to be sure of its spin. In ωB97M-V, TaCl2(OH) is a mixture of spins (⟨S²⟩ is 0.32, against 0.00 for a pure singlet), and no energy is corrected for that.", "ωB97M-V": 0.88, "PBE0-D3(BJ)": 0.92, "r²SCAN-D4": 0.87, "B2GP-PLYP-D3(BJ)": 0.97, "CCSD(T)": 1.03}, {"member": "TaCl2(OMe) (X = OMe, methoxo)", "note": "In ωB97M-V, TaCl2(OMe) is a mixture of spins (⟨S²⟩ is 0.26, against 0.00 for a pure singlet), and no energy is corrected for that."}, {"member": "TaCl2(OEt) (X = OEt, ethoxo)", "note": "In ωB97M-V, TaCl2(OEt) is a mixture of spins (⟨S²⟩ is 0.25, against 0.00 for a pure singlet), and no energy is corrected for that."}]}, {"quantity": "the peak of the total cross section for ionisation by electrons, in Å²", "methods_and_checks": ["The binary-encounter-Bethe (BEB) model, on PySCF's Hartree–Fock orbitals with its threshold moved to DFT's ionisation energy, or on G₀W₀'s levels from ωB97X-D3(BJ). Both have core potentials beyond Ne. On 1 measured peak cross section of a transition metal's compound, BEB on Hartree–Fock's levels is off by 0.30 Å² (2.0%), but that is too few to judge."], "members": [{"member": "TaHCl2 (X = H)", "BEB on Hartree–Fock's levels": 11.2, "BEB on G₀W₀'s levels": 12.6}, {"member": "TaMeCl2 (X = Me)", "note": "The methods disagree on the spin of TaMeCl2: the singlet is lower in ωB97M-V, by up to 0.02 eV. The relaxed TaMeCl2 is taken as the triplet in every method.", "BEB on Hartree–Fock's levels": 13.9, "BEB on G₀W₀'s levels": 15.7}, {"member": "TaEtCl2 (X = Et)", "note": "The singlet of TaEtCl2 lies too close to its triplet to be sure of its spin.", "BEB on Hartree–Fock's levels": 16.4, "BEB on G₀W₀'s levels": 18.7}, {"member": "TaFCl2 (X = F)", "note": "The triplet of TaFCl2 lies too close to its singlet to be sure of its spin. In ωB97M-V, TaFCl2 is a mixture of spins (⟨S²⟩ is 0.29, against 0.00 for a pure singlet), and no energy is corrected for that.", "BEB on Hartree–Fock's levels": 11.3, "BEB on G₀W₀'s levels": 12.7}, {"member": "TaCl3 (X = Cl)", "note": "The methods disagree on the spin of TaCl3: the triplet is lower in PBE0-D3(BJ), by up to 0.03 eV. The relaxed TaCl3 is taken as the singlet in every method. In ωB97M-V, TaCl3 is a mixture of spins (⟨S²⟩ is 0.43, against 0.00 for a pure singlet), and no energy is corrected for that.", "BEB on Hartree–Fock's levels": 13.6, "BEB on G₀W₀'s levels": 15.2}, {"member": "TaCl2Br (X = Br)", "note": "The methods disagree on the spin of TaCl2Br: the singlet is lower in ωB97M-V, by up to 0.04 eV. The relaxed TaCl2Br is taken as the triplet in every method.", "BEB on Hartree–Fock's levels": 14.2, "BEB on G₀W₀'s levels": 16.2}, {"member": "TaCl2I (X = I)", "note": "The singlet of TaCl2I lies too close to its triplet to be sure of its spin.", "BEB on Hartree–Fock's levels": 15.4, "BEB on G₀W₀'s levels": 17.5}, {"member": "TaCl2(NH2) (X = NH2, amido)", "note": "The methods disagree on the spin of TaCl2(NH2): the triplet is lower in PBE0-D3(BJ), by up to 0.06 eV. The relaxed TaCl2(NH2) is taken as the singlet in every method. In ωB97M-V, TaCl2(NH2) is a mixture of spins (⟨S²⟩ is 0.53, against 0.00 for a pure singlet), and no energy is corrected for that.", "BEB on Hartree–Fock's levels": 13.6, "BEB on G₀W₀'s levels": 15.3}, {"member": "TaCl2(NMe2) (X = NMe2, dimethylamido)", "note": "The methods disagree on the spin of TaCl2(NMe2): the triplet is lower in PBE0-D3(BJ), by up to 0.02 eV. The relaxed TaCl2(NMe2) is taken as the singlet in every method. In ωB97M-V, TaCl2(NMe2) is a mixture of spins (⟨S²⟩ is 0.37, against 0.00 for a pure singlet), and no energy is corrected for that.", "BEB on Hartree–Fock's levels": 18.7, "BEB on G₀W₀'s levels": 21.0}, {"member": "TaCl2(OH) (X = OH, hydroxo)", "note": "The triplet of TaCl2(OH) lies too close to its singlet to be sure of its spin. In ωB97M-V, TaCl2(OH) is a mixture of spins (⟨S²⟩ is 0.32, against 0.00 for a pure singlet), and no energy is corrected for that.", "BEB on Hartree–Fock's levels": 12.8, "BEB on G₀W₀'s levels": 14.3}, {"member": "TaCl2(OMe) (X = OMe, methoxo)", "note": "In ωB97M-V, TaCl2(OMe) is a mixture of spins (⟨S²⟩ is 0.26, against 0.00 for a pure singlet), and no energy is corrected for that.", "BEB on Hartree–Fock's levels": 15.2, "BEB on G₀W₀'s levels": 17.1}, {"member": "TaCl2(OEt) (X = OEt, ethoxo)", "note": "In ωB97M-V, TaCl2(OEt) is a mixture of spins (⟨S²⟩ is 0.25, against 0.00 for a pure singlet), and no energy is corrected for that.", "BEB on Hartree–Fock's levels": 17.5, "BEB on G₀W₀'s levels": 19.7}], "agreement": {"BEB on G₀W₀'s levels against BEB on Hartree–Fock's levels": {"on_each_member's_sign": {"agree": 12, "disagree": 0}, "on_each_pair's_order": {"agree": 65, "disagree": 0, "too_close_to_tell": 1}, "mean_difference": 1.85, "mean_absolute_difference_as_percent_of_the_mean_size": 12.8, "mean_absolute_difference_in_changes_between_members_as_percent_of_their_mean_size": 14.9}}}, {"quantity": "the mean static electronic polarisability, in Å³", "methods_and_checks": ["ωB97M-V without its VV10 term, in PySCF, with all electrons in x2c-TZVPPall and diffuse functions. The polarisability is the electronic part alone, from the dipole in small static fields. The check that follows covers only the members that are marked as within it. On 16 measured polarisabilities (of hydrides, halides, three metallocenes and OsO4), ωB97M-V is off by a mean of 0.31 Å³ (3.6%), which passes the limit of 6% that was set beforehand, as do its trends."], "members": [{"member": "TaHCl2 (X = H)", "ωB97M-V": 10.9}, {"member": "TaMeCl2 (X = Me)", "note": "The methods disagree on the spin of TaMeCl2: the singlet is lower in ωB97M-V, by up to 0.02 eV. The relaxed TaMeCl2 is taken as the triplet in every method.", "ωB97M-V": 13.0}, {"member": "TaEtCl2 (X = Et)", "note": "The singlet of TaEtCl2 lies too close to its triplet to be sure of its spin.", "ωB97M-V": 14.9}, {"member": "TaFCl2 (X = F)", "note": "The triplet of TaFCl2 lies too close to its singlet to be sure of its spin. In ωB97M-V, TaFCl2 is a mixture of spins (⟨S²⟩ is 0.29, against 0.00 for a pure singlet), and no energy is corrected for that.", "ωB97M-V": 11.0}, {"member": "TaCl3 (X = Cl)", "note": "The methods disagree on the spin of TaCl3: the triplet is lower in PBE0-D3(BJ), by up to 0.03 eV. The relaxed TaCl3 is taken as the singlet in every method. In ωB97M-V, TaCl3 is a mixture of spins (⟨S²⟩ is 0.43, against 0.00 for a pure singlet), and no energy is corrected for that.", "ωB97M-V": 13.2}, {"member": "TaCl2Br (X = Br)", "note": "The methods disagree on the spin of TaCl2Br: the singlet is lower in ωB97M-V, by up to 0.04 eV. The relaxed TaCl2Br is taken as the triplet in every method.", "ωB97M-V": 14.3}, {"member": "TaCl2I (X = I)", "note": "The singlet of TaCl2I lies too close to its triplet to be sure of its spin.", "ωB97M-V": 16.2}, {"member": "TaCl2(NH2) (X = NH2, amido)", "note": "The methods disagree on the spin of TaCl2(NH2): the triplet is lower in PBE0-D3(BJ), by up to 0.06 eV. The relaxed TaCl2(NH2) is taken as the singlet in every method. In ωB97M-V, TaCl2(NH2) is a mixture of spins (⟨S²⟩ is 0.53, against 0.00 for a pure singlet), and no energy is corrected for that.", "ωB97M-V": 12.7}, {"member": "TaCl2(NMe2) (X = NMe2, dimethylamido)", "note": "The methods disagree on the spin of TaCl2(NMe2): the triplet is lower in PBE0-D3(BJ), by up to 0.02 eV. The relaxed TaCl2(NMe2) is taken as the singlet in every method. In ωB97M-V, TaCl2(NMe2) is a mixture of spins (⟨S²⟩ is 0.37, against 0.00 for a pure singlet), and no energy is corrected for that.", "ωB97M-V": 16.8}, {"member": "TaCl2(OH) (X = OH, hydroxo)", "note": "The triplet of TaCl2(OH) lies too close to its singlet to be sure of its spin. In ωB97M-V, TaCl2(OH) is a mixture of spins (⟨S²⟩ is 0.32, against 0.00 for a pure singlet), and no energy is corrected for that.", "ωB97M-V": 11.9}, {"member": "TaCl2(OMe) (X = OMe, methoxo)", "note": "In ωB97M-V, TaCl2(OMe) is a mixture of spins (⟨S²⟩ is 0.26, against 0.00 for a pure singlet), and no energy is corrected for that.", "ωB97M-V": 14.2}, {"member": "TaCl2(OEt) (X = OEt, ethoxo)", "note": "In ωB97M-V, TaCl2(OEt) is a mixture of spins (⟨S²⟩ is 0.25, against 0.00 for a pure singlet), and no energy is corrected for that.", "ωB97M-V": 15.9}]}]}